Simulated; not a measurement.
{"step": "NH* → H* + N*", "face": "tetragonal WSi₂(112)", "about": "Part of a network of reactions for the thermal atomic layer deposition of WSi2 on itself. The slab was cut from the crystal at rev-vdW-DF2's lattice (a = 3.226, c = 7.858 Å), and is 8.4 Å thick, with its lowest 57% of atoms held and Si outermost. In rev-vdW-DF2 it had the lowest surface energy of 19 endings of 9 low-index faces that aren't polar, each in its smallest cell, at chemical potentials midway between those of the film's equilibria with its two neighbouring solids. In rev-vdW-DF2's tests of this slab with Cl, CO and an adatom, a finer k-mesh than the energies' moved an energy of adsorption by up to 0.005 eV (0.3%), a wider cell (where the site was the same) by 0.04 eV (2.4%), and more held layers by 0.09 eV (5.5%), where the percentages are of those energies' mean size. Its outer atoms shift off their symmetric places, in patterns that lie within 0.02 eV a cell of one another. The film is taken to be this form of the crystal, though it may grow in another, or be amorphous.", "method": "Plane-wave PAW DFT in our DFT code. rev-vdW-DF2 made the structures and vibrations, from starts that learned potentials proposed, and r²SCAN+rVV10, optB88-vdW and RPBE are single points on those structures. optB88-vdW is close kin to rev-vdW-DF2, so their agreement shows little, and RPBE has no dispersion, so it binds large fragments too weakly. A star marks what is adsorbed. Each fragment is alone in its cell on a clean face, where a film that grows is crowded and rough. Energies are electronic, with no zero-point energy unless they say so. The slab is W24Si60, with its lowest 48 atoms held, in a cell of 1.24 nm² by 22.5 Å, with a dipole correction. Its k-mesh is 2×2 shifted for structures and 3×3 for energies, which are extrapolated from a Gaussian smearing of 0.2 eV. Each energy had a search for lower electronic states. rev-vdW-DF2's also tested for a magnet, and the other methods have spin only where it found one. Wavenumbers are with the slab held still, so by the reduced mass the stretch of a bond to one of its atoms is too low, by up to about half where that atom is much the lighter. Reactants and products are each at their lowest found, and apart, from runs that aren't among those timed here. Atoms count as bonded within 1.22 times the sum of their covalent radii plus 0.1 Å, and hollows of different stacking aren't told apart.", "search": "The learned potential PET-MAD began 18 scans and 40 guesses with the bonds half made, and refined the lowest, which it also tried at 24 other places. Another learned potential climbed from 32 copies of the lowest tops. DFT tried 1 of the lowest paths, and a lower one may exist. Moves between sites and conformers are taken to be faster than the step. One calculator jumped between all these structures, which is the likely cause of any warning on its trajectory's energy.", "known_errors": ["Against 15 barriers of small molecules on Ru, Rh, Ir and NiAl, derived from measurements (three are those of functionals that match molecular beams, one of them RPBE), the mean absolute error was 0.41 eV (46% of the mean size) in rev-vdW-DF2, 0.50 (55%) in r²SCAN+rVV10, 0.35 (39%) in optB88-vdW and 0.16 (18%) in RPBE. On average rev-vdW-DF2 put the 7 from the gas 0.56 eV (77%) too low, the 5 splittings on the surface 0.29 eV (31%) too low and the 3 recombinations 0.28 eV (22%) too high. In rev-vdW-DF2, 29 differences between them of over 0.2 eV (0.87 on average) were 58% off, and 86% had the right sign. So rev-vdW-DF2 missed our pass mark (0.2 eV and 25%, with differences under 50% off and 85% right in sign). RPBE met it. Trends between faces are barely tested. No measured case had a halogen, a precursor or a large ligand, or was on Mo or a silicide.", "A random 162 steps were searched again on PET-MAD alone, about three times as hard and from another seed. In rev-vdW-DF2 its top was over 0.1 eV lower (about 14% of a typical barrier) in 24, and that much higher in 11. Only 10 of the lower ones were converged saddles that lead to the products, and those were at most 0.5 eV lower.", "As a test of the program alone, VASP made r²SCAN+rVV10 single points on the same structures for 1099 steps of smaller fragments without spin. Its barriers differed from our DFT code's by a mean 0.004 eV (0.6% of their mean size), and by at most 0.03."], "outcome": "The top is a saddle that was converged on DFT's forces, with a negative curvature along its mode. DFT relaxations from its two sides gave the structures before and after it. Those could stop at 0.05 eV/Å, so either may be a shelf and no true minimum.", "top_above_the_reactants_eV": {"rev-vdW-DF2": 1.28, "r²SCAN+rVV10": 1.35, "optB88-vdW": 1.31, "RPBE": 1.27, "range": "0.08 eV, 6% of their mean size (0.07 eV without RPBE)"}, "reaction_energy_eV": {"rev-vdW-DF2": -0.13, "r²SCAN+rVV10": -0.16, "optB88-vdW": -0.17, "RPBE": -0.17, "range": "0.04 eV, 25% of their mean size (0.04 eV without RPBE)", "signs": "agree"}, "rates": {"about": "By transition-state theory, at kT/h over the highest in free energy of the top and the two sides, with no tunnelling, diffusion or count of equivalent paths. Where two fragments meet, a constant is per site, and is to be multiplied by both coverages. The adsorbate's atoms vibrate harmonically on a rigid slab, with imaginary modes and those under 50 cm⁻¹ raised to that, which understates the entropy of what is loosely bound.", "°C": [200, 300, 400], "forward": {"rev-vdW-DF2_zero_point_change_to_the_top_eV": -0.19, "rev-vdW-DF2_prefactor_over_the_top_at_300_°C_per_s": "1.1e+13", "log10_rate_constant_per_s": {"rev-vdW-DF2": [1.3, 3.4, 4.9], "r²SCAN+rVV10": [0.5, 2.8, 4.4], "optB88-vdW": [1.0, 3.1, 4.7], "RPBE": [1.4, 3.5, 4.9], "range": [0.9, 0.7, 0.5], "range_without_RPBE": [0.8, 0.6, 0.5]}}, "backward": {"rev-vdW-DF2_zero_point_change_to_the_top_eV": -0.08, "rev-vdW-DF2_prefactor_over_the_top_at_300_°C_per_s": "8.9e+12", "log10_rate_constant_per_s": {"rev-vdW-DF2": [-1.2, 1.3, 3.1], "r²SCAN+rVV10": [-2.4, 0.3, 2.2], "optB88-vdW": [-2.1, 0.6, 2.5], "RPBE": [-1.7, 0.9, 2.7], "range": [1.2, 1.0, 0.9], "range_without_RPBE": [1.2, 1.0, 0.9]}}}, "in_rev-vdW-DF2": {"apart": {"NH*": "N to 2 Si and 1 W", "H*": "H to 1 Si", "N*": "N to 2 Si and 1 W"}, "along_the_path": {"before": {"eV_against_the_top_on_the_structures_mesh": -1.29, "parting_N1–H2_Å": 1.02, "bonded": "N to 2 Si and 1 W"}, "top": {"eV_against_the_top_on_the_structures_mesh": 0.0, "parting_N1–H2_Å": 1.55, "bonded": "N to 2 Si and 1 W; H to 1 W"}, "after": {"eV_against_the_top_on_the_structures_mesh": -0.5, "parting_N1–H2_Å": 2.52, "bonded": "N to 2 Si and 1 W; H to 1 Si and 1 W"}}, "at_the_top": {"bonds_to_the_slab_Å": {"N1–Si(s)": [1.76, 1.8], "N1–W(s)": [2.27], "H2–W(s)": [1.9]}, "bader_charge_e": -1.87, "bader_charges_e": {"N1": -1.85, "H2": -0.02}, "work_function_eV": {"clean": 4.63, "with_it": 4.66}, "d_band_centre_of_the_bonded_atoms_when_clean_eV": -0.31, "largest_move_of_a_slab_atom_Å": 0.47, "wavenumbers_cm-1": "1213i 368 496 631 713 1258", "structure_Å": "N1 0.00 0.00 0.49; H2 -0.59 -1.44 0.58; W(s) -0.02 -1.46 -1.24; Si(s) -0.97 1.10 -0.47; Si(s) 1.75 0.07 0.09"}}, "doubts": ["Some of these results are doubtful; see the notes after them."], "notes_on_the_results": {"doubts": ["The top moves distant atoms of the slab by up to 0.44 Å, so its energy may include a change of the face itself."]}, "run_times": ["a search for a fragment's poses with the learned potential PET-MAD (86 atoms): 116 s on 16 vCPUs (Intel Xeon).", "a search for a step's saddles with the learned potential PET-MAD (86 atoms): 722 s on 16 vCPUs (AMD EPYC).", "rev-vdW-DF2 search for a saddle and its ends in our DFT code, with the learned potential PET-MAD choosing the steps (86 atoms): 333 s on 16 vCPUs (AMD EPYC).", "rev-vdW-DF2 relaxation of a slab in our DFT code (84 atoms): 26 s on 16 vCPUs (AMD EPYC).", "rev-vdW-DF2 single point on a slab in our DFT code, with a search for lower electronic states, 3 runs (84 to 86 atoms): 18 to 344 s each on 16 vCPUs (AMD EPYC).", "r²SCAN+rVV10 single point on a slab in our DFT code, with a search for lower electronic states, 2 runs (84 to 86 atoms): 68 to 100 s each on 16 vCPUs (AMD EPYC).", "optB88-vdW single point on a slab in our DFT code, with a search for lower electronic states, 2 runs (84 to 86 atoms): 23 to 42 s each on 16 vCPUs (AMD EPYC).", "RPBE single point on a slab in our DFT code, with a search for lower electronic states, 2 runs (84 to 86 atoms): 18 to 24 s each on 16 vCPUs (AMD EPYC).", "searches for saddles and their ends with a learned potential, and not DFT (86 atoms): 15 s on one shared H100.", "rev-vdW-DF2 force constants of an adsorbate by finite differences in our DFT code (86 atoms): 323 s on 16 vCPUs (Intel Xeon)."]}